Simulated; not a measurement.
{"reaction": "Zr(NHtBu)(NMe2)3 → Zr(NMe2)3 + NHtBu", "what": "Loss of NHtBu from (tert-butylamido)tris(dimethylamido)zirconium as a radical, in the gas", "ligands": {"NHtBu": "tert-butylamido", "NMe2": "dimethylamido"}, "about": "Each species is calculated as one uncharged molecule in vacuum, in its lowest form found, whatever its form in a real solid, liquid or vapour. Molecules are chosen to fill series, and some have never been made.", "series": ["Loss of NHtBu from M(NHtBu)(NMe2)3 as a radical, in the gas", "Loss of X from Zr(NMe2)3X as a radical, in the gas", "Loss of NHtBu from Zr(NHtBu)Z3 as a radical, in the gas"], "method": {"program": "The DFT code, in Gaussian basis sets, with all electrons and scalar relativity (X2C).", "structures": "Shapes, conformers and spins were searched with the learned potential OrbMol-v2. The lowest few of each spin were then relaxed in PBE0-D3(BJ), which also gave the harmonic vibrations. That used x2c-TZVPPall on C and H, and the energies' basis on other atoms.", "energies": "Single points on those structures, each with a search for lower electronic states, in x2c-TZVPPall (quadruple zeta from K on) with added diffuse functions, and with no counterpoise correction. Open shells are unrestricted, and so is a singlet where that lowers it. Each species has the spin that is lowest in ωB97M-V, which is the main method. ωB97M(2) is a double hybrid. Its second-order term can fail badly for a partly filled d shell, above all in the first row.", "CCSD(T)": "On restricted Hartree–Fock orbitals, in x2c-TZVPPall, plus MP2's change on going to x2c-QZVPPall with added diffuse functions. Hf to Hg instead have cc-pwCVTZ-PP and cc-pwCVQZ-PP, with core potentials. The valence is correlated, with any shells just under it, and the rest is frozen. It isn't extrapolated to a complete basis.", "thermal_terms": "An ideal gas at 1 bar, of rigid rotors with PBE0-D3(BJ)'s unscaled harmonic vibrations. The entropy of modes under about 100 cm⁻¹ is damped by Grimme's formula. Only one conformer counts, so entropies and free energies of floppy molecules are rough. All the methods share these terms, and the spin–orbit shift.", "charges_and_bond_orders": "Intrinsic charges and spin populations come from the DFT code's own form of intrinsic atomic orbitals, and bond orders are Wiberg–Mayer indices in similar orbitals.", "spin_orbit_coupling": "Its shift is that of self-consistent two-component PBE0, in a triple-zeta basis with spin–orbit core potentials on heavy atoms. A light degenerate radical has its first-order lowering instead, and a free F, Cl or Br atom has its hydride's shift plus that lowering (an atom's from the DFT code's built-in PBE atom)."}, "check_against_measurements": "This reaction counts as unchecked, as the check had too few cases like it. On 30 measured transition metals' bond enthalpies (nearly all to F, Cl or methyl, and none of them to Zr or Hf), ωB97M-V is off by a mean of 18 kJ/mol (4.8%), and passes the marks that were set beforehand.", "check_of_the_search": "Of 139 random reactions that were searched again, with 2.5 times the effort and other random starts, 0 of 263 species and 2 of 32 saddles came out over 4 kJ/mol lower. The largest fall in a barrier was 41 kJ/mol (13%). The reaction enthalpies moved by a mean of 0.1 kJ/mol (0.04%). That leaves out 1 whose repeat hadn't ended.", "products_less_reactants": {"enthalpy_at_298_K_kJ_per_mol": {"ωB97M-V": 402.8, "PBE0-D3(BJ)": 383.1, "r²SCAN-D4": 372.7, "ωB97M(2)": 402.9, "CCSD(T)": 401.1}, "agreement": "The 5 values agree on its sign. They span 30 kJ/mol, or 7% of ωB97M-V's.", "its_parts_kJ_per_mol": {"ωB97M-V electronic energy": 410.7, "spin–orbit shift": 0.0, "PBE0-D3(BJ) zero-point energy": -8.2, "heating to 298 K": 0.2}, "PBE0-D3(BJ)_entropy_at_298_K_J_per_mol_K": 188, "ωB97M-V_Gibbs_energy_at_1_bar_kJ_per_mol": {"298 K": 347, "500 K": 306, "700 K": 265}, "D3(BJ)_dispersion's_part_of_PBE0's_value_kJ_per_mol": 26.5}, "the_broken_bond_in_PBE0-D3(BJ)": {"ligand": "NHtBu", "distances_Å": {"Zr–N": 2.055}, "bond_order": 0.99, "relaxed_force_constant_N_per_m": 269, "ligand's_intrinsic_charge_e": -0.35, "ligand's_Bader_charge_e": -0.6, "electronic_energy_to_part_the_unrelaxed_fragments_kJ_per_mol": 421, "their_relaxation_afterwards_kJ_per_mol": {"the rest": -28, "the ligand": -3}}, "ceilings_on_the_rate": {"method": "A rough ceiling, as no path was searched: the equilibrium constant, times the rate at which the two products would rejoin if every collision of hard spheres 5 Å across did so, and at most kT/h. A barrier to rejoining, a change of spin or the need to line up makes the real rate lower, perhaps by powers of ten. It's the forward rate alone, in the high-pressure limit, so a small molecule at a reactor's pressure can be far slower, and a surface far faster. The rates aren't checked against measurements, and an error of 10 kJ/mol changes one 8-fold at 300 °C. The methods share their entropies, whose error can be tenfold too, and isn't in the spread.", "200 °C": {"log10_of_the_rate_per_s": {"ωB97M-V": -24.6, "PBE0-D3(BJ)": -22.5, "r²SCAN-D4": -21.3, "ωB97M(2)": -24.7, "CCSD(T)": -24.5}, "spread_across_methods_in_powers_of_ten": 3.3, "in_ωB97M-V": {"set_by": "the products' parting", "ΔH_kJ_per_mol": 401, "log10_of_the_prefactor_of_exp(−ΔH/RT)_per_s": 19.6}}, "300 °C": {"log10_of_the_rate_per_s": {"ωB97M-V": -16.8, "PBE0-D3(BJ)": -15.0, "r²SCAN-D4": -14.1, "ωB97M(2)": -16.8, "CCSD(T)": -16.7}, "spread_across_methods_in_powers_of_ten": 2.8, "in_ωB97M-V": {"set_by": "the products' parting", "ΔH_kJ_per_mol": 400, "log10_of_the_prefactor_of_exp(−ΔH/RT)_per_s": 19.6}}, "400 °C": {"log10_of_the_rate_per_s": {"ωB97M-V": -11.4, "PBE0-D3(BJ)": -9.8, "r²SCAN-D4": -9.0, "ωB97M(2)": -11.4, "CCSD(T)": -11.2}, "spread_across_methods_in_powers_of_ten": 2.3, "in_ωB97M-V": {"set_by": "the products' parting", "ΔH_kJ_per_mol": 398, "log10_of_the_prefactor_of_exp(−ΔH/RT)_per_s": 19.5}}}, "species": [{"species": "Zr(NHtBu)(NMe2)3", "name": "(tert-butylamido)tris(dimethylamido)zirconium", "formula": "C10H28N4Zr", "spin": "singlet", "starts_relaxed": {"by the learned potential": 40, "by DFT, until clearly higher": 2}, "in_PBE0-D3(BJ)": {"bonds_to_the_centre": [{"ligand": "NHtBu", "count": 1, "distances_Å": {"Zr–N": 2.055}, "bond_order": 0.99, "relaxed_force_constant_N_per_m": 269, "ligand's_intrinsic_charge_e": -0.35}, {"ligand": "NMe2", "count": 1, "distances_Å": {"Zr–N": 2.065}, "bond_order": 0.9, "relaxed_force_constant_N_per_m": 264, "ligand's_intrinsic_charge_e": -0.38}, {"ligand": "NMe2", "count": 2, "distances_Å": {"Zr–N": 2.047}, "bond_order": 0.96, "relaxed_force_constant_N_per_m": 269, "ligand's_intrinsic_charge_e": -0.34}], "angles_degrees": {"N–Zr–N": [106, 108, 109, 111, 112]}, "centre's_charge_e": {"intrinsic": 1.39, "Bader": 2.4}, "dipole_moment_D": 0.34, "highest_filled_level_eV": -5.68, "orbital_gap_eV": 5.35, "zero_point_energy_kJ_per_mol": 999.5, "entropy_at_298_K_J_per_mol_K": 669, "strongest_harmonic_infrared_bands_[cm⁻¹,km/mol]": [[982, 353], [1254, 170], [2958, 445], [2964, 304], [2997, 193]], "atoms_Å": "Zr 0.000 0.000 0.000; C 1.267 3.037 2.820; C 0.046 2.245 2.356; C -1.199 3.131 2.436; C -0.142 1.030 3.255; N 0.251 1.783 0.991; H 1.428 3.906 2.177; H 2.161 2.413 2.775; H 1.143 3.395 3.845; H -1.371 3.492 3.453; H -2.078 2.570 2.113; H -1.092 4.000 1.782; H 0.735 0.378 3.208; H -0.283 1.331 4.295; H -1.018 0.456 2.945; H 0.488 2.572 0.396; C -1.471 -2.068 1.766; N -1.605 -1.069 0.737; C -2.968 -0.938 0.296; H -0.428 -2.170 2.078; H -1.814 -3.057 1.425; H -2.059 -1.818 2.663; H -3.636 -0.627 1.114; H -3.056 -0.193 -0.499; H -3.365 -1.885 -0.101; C -1.350 1.372 -2.292; N -0.272 0.470 -1.974; C 0.434 0.018 -3.142; H -2.122 0.898 -2.916; H -0.993 2.262 -2.832; H -1.843 1.733 -1.382; H 1.248 -0.655 -2.863; H -0.226 -0.523 -3.836; H 0.874 0.855 -3.703; C 1.584 -2.445 -0.349; N 1.678 -1.135 0.247; C 2.924 -0.920 0.930; H 2.357 -2.609 -1.114; H 1.682 -3.249 0.396; H 0.611 -2.585 -0.840; H 2.949 0.081 1.363; H 3.077 -1.646 1.743; H 3.784 -1.014 0.250"}}, {"species": "Zr(NMe2)3", "name": "tris(dimethylamido)zirconium", "formula": "C6H18N3Zr", "spin": "doublet", "⟨S²⟩_in_ωB97M-V": 0.752, "starts_relaxed": {"by the learned potential": 32, "by DFT, until clearly higher": 1}, "in_PBE0-D3(BJ)": {"bonds_to_the_centre": [{"ligand": "NMe2", "count": 3, "distances_Å": {"Zr–N": 2.038}, "bond_order": 1.01, "relaxed_force_constant_N_per_m": 280, "ligand's_intrinsic_charge_e": -0.32}], "angles_degrees": {"N–Zr–N": [120]}, "centre's_charge_e": {"intrinsic": 0.97, "Bader": 1.82}, "centre's_intrinsic_spin_population": 1.06, "dipole_moment_D": 0.15, "highest_filled_level_eV": -3.89, "orbital_gap_eV": 3.01, "zero_point_energy_kJ_per_mol": 639.4, "entropy_at_298_K_J_per_mol_K": 526, "strongest_harmonic_infrared_bands_[cm⁻¹,km/mol]": [[549, 135], [982, 383], [1288, 153], [2968, 727], [3006, 228]], "atoms_Å": "Zr 0.000 0.000 0.000; C 1.768 2.464 -0.883; N 0.737 1.900 -0.054; C 0.171 2.877 0.843; H 2.158 1.722 -1.584; H 1.389 3.305 -1.481; H 2.613 2.841 -0.289; H 0.935 3.313 1.503; H -0.584 2.424 1.495; H -0.311 3.705 0.303; C -2.217 -1.719 1.071; N -1.838 -0.353 0.808; C -2.877 0.574 1.168; H -1.401 -2.409 0.830; H -3.095 -2.025 0.484; H -2.457 -1.877 2.132; H -3.108 0.536 2.243; H -2.591 1.600 0.924; H -3.810 0.362 0.627; C 2.380 -1.300 -1.291; N 0.989 -1.499 -0.965; C 0.509 -2.780 -1.409; H 2.557 -1.315 -2.376; H 3.017 -2.074 -0.840; H 2.740 -0.338 -0.911; H -0.555 -2.899 -1.192; H 0.632 -2.901 -2.495; H 1.046 -3.610 -0.926"}}, {"species": "NHtBu", "name": "tert-butylaminyl radical", "formula": "C4H10N", "smiles": "CC(C)(C)[NH]", "spin": "doublet", "⟨S²⟩_in_ωB97M-V": 0.754}], "run_times": ["search over shapes, conformers and spins, with the learned potential OrbMol-v2, 3 runs (15 to 43 atoms): 44 to 704 s each on 4 vCPUs (AMD EPYC).", "PBE0-D3(BJ) relaxations and vibrations, in the DFT code, 2 runs (28 to 43 atoms): 262 to 1,022 s each on 16 vCPUs (AMD EPYC).", "single points in four functionals, with PBE0's charges and bond orders, in the DFT code, 2 runs (28 to 43 atoms): 202 to 379 s each on 16 vCPUs (AMD EPYC).", "PBE0-D3(BJ) relaxations and vibrations, in the DFT code (15 atoms): 48 s on 4 vCPUs (AMD EPYC).", "single points in four functionals, with PBE0's charges and bond orders, in the DFT code (15 atoms): 65 s on 4 vCPUs (AMD EPYC).", "PBE0 single points without and with spin–orbit coupling, in the DFT code (43 atoms): 31 s on 16 vCPUs (AMD EPYC).", "CCSD(T) in a triple-zeta basis, and MP2 in a quadruple-zeta one, in the DFT code, 2 runs (28 to 43 atoms): 113 to 176 s each on one H200.", "PBE0 single points without and with spin–orbit coupling, in the DFT code (28 atoms): 133 s on 8 vCPUs (AMD EPYC).", "PBE0 single points without and with spin–orbit coupling, in the DFT code (15 atoms): 109 s on 4 vCPUs (AMD EPYC).", "CCSD(T) in a triple-zeta basis, and MP2 in a quadruple-zeta one, in the DFT code (15 atoms): 133 s on 16 vCPUs (AMD EPYC).", "PBE0-D3(BJ) single points of the two unrelaxed fragments, in the DFT code (28 atoms): 25 s on 16 vCPUs (AMD EPYC)."]}